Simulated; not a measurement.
{"property": "binding energies and charge levels of a defect pair", "host": "bulk 2H-MoS₂", "formula": "MoS2", "space_group": "P6_3/mmc", "defect": "F on a site of S next to Se on a site of S", "symbol": "F_S–Se_S", "method": "The defects' values and the gaps are calculated by DFT, and not measured. The main ones are the hybrid HSE06's, with r²SCAN's beside them where those were obtained. The program is the DFT code, a plane-wave PAW code, at 420 eV, with one mean-value k-point in each supercell. In every functional the cell is held at the measured lattice, and the host's sites and the distances between them are r²SCAN's. At each charge r²SCAN relaxed many starts in the small cell (sites, bonds made or broken, spins and random moves), and the best of those in the main cell. HSE06 then relaxed the best few at the charges that might be stable, with further starts where a carrier might settle on one atom. Charged cells have Kumagai and Oba's correction (Phys. Rev. B 89, 195205), by our own code, with the static permittivity. Band edges are the perfect crystal's in the same functional, a hybrid's from a coarse mesh plus r²SCAN's change to a fine one, and they aren't shifted to the measured gap. As a check of the size, r²SCAN's lowest structures were relaxed again in the large cell. There is no spin–orbit coupling, dispersion term or vibrational energy. Each run's spin is collinear and fixed. Open shells with no net spin were tried only on dangling bonds in a covalent crystal, or where some moments had turned over by themselves. Holes on separate anions were mostly tried only with parallel spins, so their net spin is undecided.", "known_error": "Against 60 measured levels of pairs, most of them in Si and none a deep one in an oxide, this method's HSE06 missed by 0.09 eV on average and by at most 0.42, so close levels or spins may be in the wrong order, and 14 of the 60 came out metastable or at or beyond a band's edge. Against 18 measured binding energies HSE06 missed by 0.21 eV on average and by at most 0.74, nearly always binding too strongly. Other functionals' values weren't checked against measurements. Levels in wide-gap oxides and nitrides are probably less sure, since they move with the share of exact exchange. The large cell moved about 95% of r²SCAN's levels and bindings by 0.09 eV or less, though it tends to move a layered host's further. Searching 61 defects again, with three times the random moves, found a lower state in HSE06 for 5 of them, by 0.2 to 0.5 eV, and at 7 of 183 stable charges.", "definitions": "The two parts are nearest neighbours of their kinds of site, and an interstitial lies beside its partner or on an atom beside it. A binding energy is the separate parts' energy less the pair's, so it's positive where they attract. At a fixed charge the parts share it in the cheapest way that their counted states allow, which may leave a hole (h⁺) or an electron (e⁻) to the crystal. At a given Fermi level each has its own stable charge, and electrons come and go at that level. A neutral defect is the lowest of its neutral state and its charged ones with their carriers given to the crystal, at the band's edge or self-trapped. Each charge has the lowest sites, shape and spin that were found for it, so a level may join states on unlike sites. Levels are thermodynamic. Stable charges, structures and unlabelled values are HSE06's. A level at or just beyond an edge is of a localised state, and may lie inside the real gap, above all where HSE06's is too narrow. Another functional's values are for the same charges, from its own valence band, and may lie outside its own gap. They're left out where no such state was obtained in it, or its lowest isn't counted. A state isn't counted if a carrier has over 30% of its weight spread on the far half of the atoms, so shallow, hydrogen-like levels are missing, and such a donor or acceptor shows as charged across the gap. Nor is one in which the host breaks down at an extreme charge, by joining its anions with more holes than the parts bring or by further atoms leaving their sites, though most that have a milder charge's shape do count, as do most pairs with v_O at +2. Such states weren't searched in full. A state's energy is its cell's less the perfect cell's, with its electrons exchanged at the valence band's top and no reservoir for its atoms. Its nearest atoms are in Å from its middle. An atom's moment is the spin in its share of the cell, which can be a neighbour's dangling bond's. A small v is a vacancy.", "notes_with_values_in_HSE06_unless_they_name_another_method": ["Some of these results are doubtful; see the notes after them."], "band_gap_eV": {"HSE06": 1.44, "r2SCAN": 1.0}, "binding_energies": {"at_fixed_charge": [{"reaction": "F_S(+1) + Se_S(0) → F_S–Se_S(+1)", "binding_eV": {"HSE06": 0.01, "r2SCAN": 0.01, "r2SCAN_in_the_large_cell": 0.0}}, {"reaction": "F_S(0) + Se_S(0) → F_S–Se_S(0)", "binding_eV": {"HSE06": 0.01, "r2SCAN": 0.01, "r2SCAN_in_the_large_cell": 0.02}}, {"reaction": "F_S(-1) + Se_S(0) → F_S–Se_S(-1)", "binding_eV": {"HSE06": 0.04, "r2SCAN": 0.04, "r2SCAN_in_the_large_cell": 0.04}}], "by_fermi_level_in_HSE06": [{"fermi_level": "the valence band's top", "reaction": "F_S(+1) + Se_S(0) → F_S–Se_S(+1)", "binding_eV": {"HSE06": 0.01}}, {"fermi_level": "mid-gap", "reaction": "F_S(0) + Se_S(0) → F_S–Se_S(0)", "binding_eV": {"HSE06": 0.01}}, {"fermi_level": "the conduction band's bottom", "reaction": "F_S(-1) + Se_S(0) → F_S–Se_S(-1)", "binding_eV": {"HSE06": 0.04}}], "between_neutral_defects_in_HSE06": {"binding_eV": {"HSE06": 0.01}, "with_their_carriers_in_the_crystal": []}, "further_apart_in_r2SCAN": {"charge": 1, "about": "Some pairings beyond nearest neighbours, on the nearest pair's kinds of site, each relaxed once at its spin, with no search. A negative energy means that it's bound more strongly.", "pairings": [{"sites_apart_Å": 4.44, "energy_above_the_nearest_pair_eV": {"r2SCAN": -0.02}}, {"sites_apart_Å": 4.44, "energy_above_the_nearest_pair_eV": {"r2SCAN": -0.01}}, {"sites_apart_Å": 4.77, "energy_above_the_nearest_pair_eV": {"r2SCAN": 0.02}}]}}, "stable_charges_in_HSE06": [1, 0, -1], "charge_transition_levels": [{"transition": "(+1/0)", "above_valence_band_eV": {"HSE06": 0.56, "r2SCAN": 0.43, "r2SCAN_in_the_large_cell": 0.45}, "below_conduction_band_in_HSE06_eV": 0.87}, {"transition": "(0/-1)", "above_valence_band_eV": {"HSE06": 1.34, "r2SCAN": 1.03, "r2SCAN_in_the_large_cell": 1.01}, "below_conduction_band_in_HSE06_eV": 0.1}], "parts_alone": {"F_S": {"stable_charges_in_HSE06": [1, 0, -1], "charge_transition_levels": [{"transition": "(+1/0)", "above_valence_band_eV": {"HSE06": 0.56, "r2SCAN": 0.44, "r2SCAN_in_the_large_cell": 0.47}, "below_conduction_band_in_HSE06_eV": 0.88}, {"transition": "(0/-1)", "above_valence_band_eV": {"HSE06": 1.36, "r2SCAN": 1.05, "r2SCAN_in_the_large_cell": 1.04}, "below_conduction_band_in_HSE06_eV": 0.07}]}, "Se_S": {"stable_charges_in_HSE06": [0], "charge_transition_levels": []}}, "states": [{"method": "HSE06", "charge": 1, "stable_for_fermi_levels_eV": [0.0, 0.56], "net_spin_μB": 0, "structure": "One F lies 0.34 Å from a 3-fold site of S, with 3 Mo at 2.19 to 2.21 Å and 1 S at 2.77 Å. One Se lies on a 3-fold site of S, with 3 Mo at 2.50 to 2.51 Å, 6 S at 3.15 to 3.22 Å and 1 F at 3.19 Å. Those two atoms are 3.19 Å apart.", "energy_eV": {"HSE06": -4471.329}, "of_which_Kumagai_Oba_correction_eV": 0.117, "nearest_atoms": ["F -1.57 0.00 0.24", "Se 1.57 0.00 -0.24", "Mo 0.00 0.92 1.47", "Mo -3.14 0.91 1.48", "Mo -1.56 -1.83 1.47", "Mo 1.58 -1.84 1.45", "Mo 3.21 0.93 1.43", "S -1.56 -0.01 3.01", "S -4.70 0.00 -0.07", "S -3.14 2.71 -0.08", "S 0.00 2.73 -0.08", "S -3.13 -2.73 -0.07", "S 0.00 -2.74 -0.08", "S 3.19 -2.75 -0.08", "S 1.60 0.02 2.96", "S 3.20 2.76 -0.10", "S 4.79 0.00 -0.09"], "next_state_found": {"method": "HSE06", "higher_by_eV": {"HSE06": 0.04}, "net_spin_μB": 0, "structure": "One F lies 0.34 Å from a 3-fold site of S, with 3 Mo at 2.20 Å and 1 S at 2.77 Å. One Se lies on a 3-fold site of S, with 3 Mo at 2.50 to 2.51 Å and 7 S at 3.18 to 3.20 Å. Those two atoms are 3.72 Å apart."}}, {"method": "HSE06", "charge": 0, "stable_for_fermi_levels_eV": [0.56, 1.34], "net_spin_μB": 1, "structure": "One F lies 0.37 Å from a 3-fold site of S, with 3 Mo at 2.14 to 2.66 Å. One Se lies on a 3-fold site of S, with 3 Mo at 2.51 Å and 7 S at 3.18 to 3.20 Å. Those two atoms are 3.77 Å apart. Its largest moments, in μB, are 0.82 on Mo.", "energy_eV": {"HSE06": -4470.767}, "of_which_Kumagai_Oba_correction_eV": 0, "nearest_atoms": ["F 0.00 1.06 1.56", "Se 0.00 -1.06 -1.56", "Mo 1.56 1.69 2.88", "Mo -1.56 1.69 2.88", "Mo 0.00 0.78 -3.26", "Mo -1.60 -1.99 -3.25", "Mo 1.60 -1.99 -3.25", "Mo 0.00 -1.16 3.03", "S 0.00 0.74 4.41", "S -1.58 3.51 1.35", "S 1.58 3.51 1.35", "S -3.14 0.75 1.35", "S 3.13 0.75 1.35", "S 1.59 1.69 -1.73", "S -1.59 1.69 -1.73", "S 3.18 -1.07 -1.73", "S -3.18 -1.07 -1.73", "S -1.59 -3.83 -1.73", "S 1.59 -3.83 -1.73", "S 0.00 -1.07 -4.76"]}, {"method": "HSE06", "charge": -1, "stable_for_fermi_levels_eV": [1.34, 1.44], "net_spin_μB": 0, "structure": "One F lies 0.49 Å from a 3-fold site of S, with 2 Mo at 2.13 to 2.14 Å. One Se lies on a 3-fold site of S, with 3 Mo at 2.51 Å and 7 S at 3.18 to 3.21 Å. Those two atoms are 3.76 Å apart.", "energy_eV": {"HSE06": -4469.43}, "of_which_Kumagai_Oba_correction_eV": 0.15, "nearest_atoms": ["F 0.00 1.15 1.49", "Se 0.00 -1.15 -1.49", "Mo 1.54 1.60 2.90", "Mo -1.54 1.59 2.90", "Mo 0.00 0.69 -3.19", "Mo -1.60 -2.08 -3.19", "Mo 1.60 -2.08 -3.19", "S 1.58 3.44 1.41", "S -1.59 3.44 1.40", "Mo -0.01 -1.25 3.14", "S 0.00 0.66 4.47", "S 3.12 0.64 1.40", "S -3.12 0.63 1.40", "S 1.59 1.60 -1.66", "S -1.59 1.60 -1.66", "S 3.18 -1.16 -1.66", "S -3.18 -1.16 -1.66", "S -1.59 -3.92 -1.66", "S 1.59 -3.92 -1.66", "S 0.00 -1.16 -4.70"], "next_state_found": {"method": "HSE06", "higher_by_eV": {"HSE06": 0.04}, "net_spin_μB": 0, "structure": "One F lies 0.50 Å from a 3-fold site of S, with 2 Mo at 2.13 to 2.14 Å. One Se lies on a 3-fold site of S, with 3 Mo at 2.50 to 2.53 Å, 4 S at 3.14 to 3.22 Å and 1 F at 3.20 Å. Those two atoms are 3.20 Å apart."}}, {"method": "HSE06", "charge": -3, "stable_for_fermi_levels_eV": null, "net_spin_μB": 0, "structure": "One F lies 0.54 Å from a 3-fold site of S, with 2 Mo at 2.15 to 2.16 Å and 1 S at 2.75 Å. One Se lies on a 3-fold site of S, with 3 Mo at 2.52 to 2.55 Å, 5 S at 3.08 to 3.24 Å and 1 F at 3.14 Å. Those two atoms are 3.14 Å apart. Of the host's other atoms, these have drawn together: Mo–Mo from 3.17 to 2.66 Å.", "energy_eV": {"HSE06": -4465.45}, "of_which_Kumagai_Oba_correction_eV": 1.216}], "search": {"charges_tried": [-3, -2, -1, 0, 1, 2, 3], "r2SCAN_relaxations_in_the_small_cell": 253, "r2SCAN_relaxations_in_the_main_cell": 34, "HSE06_relaxations": 10}, "host_crystal": {"lattice": "measured (Physical Review B 65, 0921051, 2002), with the atoms relaxed in r²SCAN", "primitive_cell_Å": ["3.1690 0.0000 0.0000", "-1.5845 2.7444 0.0000", "0.0000 0.0000 12.3240"], "atoms_Å": ["Mo 0.0000 1.8296 3.0810", "Mo 1.5845 0.9148 9.2430", "S 0.0000 1.8296 7.6898", "S 1.5845 0.9148 4.6342", "S 1.5845 0.9148 1.5278", "S 0.0000 1.8296 10.7962"], "static_permittivity_in_r2SCAN_xx_yy_zz": [14.9, 14.9, 6.0], "supercells": {"small": {"atoms": 72, "nearest_image_Å": 11}, "main": {"atoms": 120, "nearest_image_Å": 12.7, "matrix": [[4, 0, 0], [0, -1, -1], [3, 5, 0]], "k_point": [0.23, 0.27, 0.25]}, "large": {"atoms": 240, "nearest_image_Å": 17.6}}}, "notes_on_the_results": {"notes_with_values_in_HSE06_unless_they_name_another_method": ["F_S–Se_S(0) has its parts in two layers, facing each other across the gap between them.", "F_S–Se_S(-1) has its parts in two layers, facing each other across the gap between them."]}, "run_times": ["search of many r²SCAN relaxations, four at a time, in the small cell, 10 runs (72 atoms): 589 to 1,657 s each on 16 vCPUs (AMD EPYC).", "r²SCAN relaxation, in the main cell, 41 runs: 48 to 420 s each on 8 vCPUs (AMD EPYC, Intel Xeon).", "HSE06 band edges, in the primitive cell (6 atoms): 14 s on 32 vCPUs (AMD EPYC).", "r²SCAN band edges, in the primitive cell, 2 runs (6 atoms): 10 s each on 32 vCPUs (AMD EPYC).", "HSE06 relaxation, in the main cell, 11 runs: 6 to 13 s each on one H100.", "r²SCAN relaxation, in the large cell: 50 s on 32 vCPUs (AMD EPYC).", "r²SCAN relaxation, in the large cell, 3 runs: 5 to 11 s each on one H100."]}